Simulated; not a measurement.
{"formula": "La3BiO7", "space_group": "Cmcm", "property": "large polarons", "method": {"name": "r²SCAN, by Fröhlich's model and Feynman's solution of it, from the band masses, the Born charges and the vibrations at Γ", "program": "dft", "known_error": "In our tests on six simple semiconductors and halides, the electrons' coupling lay within 20% of the value that follows from measurements in five (listed by Devreese, arXiv:cond-mat/0004497) and was half of it in CuCl (whose measured phonon we took from memory), and holes, edges of d or f bands and compounds of Pb, Bi or Po weren't tested."}, "notes": ["Spin–orbit coupling is left out. Where the edge is made of the p, d or f levels of Bi, it can change a mass severalfold, and the other values change with the mass.", "Masses are in electron masses, at the polar phonons' energy from each band edge, and α is the Fröhlich coupling. The model leaves out short-range forces, which can trap a carrier whatever its α.", "Here k is in the reciprocal vectors of the cell that is given.", "The remaining notes are on the crystal's structure and ground state.", "The gap in r²SCAN is typically 20 to 30% too narrow, by our tests."], "caution": "Some of these results are doubtful; see the notes after them.", "values": {"electron_frohlich_coupling": 2.55, "electron_polaron_binding_meV": 145, "electron_polaron_mass_m_e": 1.4, "hole_frohlich_coupling": 4.49, "hole_polaron_binding_meV": 268, "hole_polaron_mass_m_e": null, "mean_longitudinal_polar_phonon_meV": 55}, "structure": {"cell": {"a": 7.856, "b": 11.202, "c": 7.997}, "sites": [["La", "4a", 0, 0, 0], ["La", "8g", 0.2358, 0.2641, 0.25], ["Bi", "4b", 0, 0.5, 0], ["O", "4c", 0, 0.1348, 0.25], ["O", "4c", 0, 0.4314, 0.25], ["O", "4c", 0, 0.8719, 0.25], ["O", "16h", 0.198, 0.3763, 0.5275]], "relaxed_in": "r²SCAN", "starting_structure": "a calculated one from the Alexandria database"}, "ground_state": {"method": "r²SCAN", "program": "dft", "energy_above_hull_meV_per_atom": 0, "magnetic_order": "none"}, "notes_on_the_results": {"notes": ["ε∞ is 4.59 and ε₀ is 21.9, and 1/ε∞ − 1/ε₀, as a mean over directions, is 0.172. The longitudinal polar modes that screen most lie between 33 and 76 meV.", "Electrons, at Γ: the conductivity mass is 0.83, and α uses ⟨√m⟩² = 0.84. Summed over the polar modes, α is 2.55, and with a mean phonon of 55 meV the length √(ħ/2mω) is 9.1 Å. The polaron is bound by 145 meV, and its mass is 1.4.", "Holes, at the zone-boundary point k = (0, 1, 0): the conductivity mass is 2.3, and α uses ⟨√m⟩² = 2.7. Summed over the polar modes, α is 4.49, and with a mean phonon of 56 meV the length √(ħ/2mω) is 5.0 Å. The polaron is bound by 268 meV, and its mass is 12. With the band's anisotropy, the coupling is taken to add to the polaron's mass as α = 5.61 would in a round band. By direction and band, the masses run from about 1.1 to 6.8 or more, so one mass stands for them only roughly. The polaron's mass counts as no value, since at so strong a coupling it rises steeply with any error in α, and the carrier may trap itself."]}, "run_times": {"this_property": ["r²SCAN DFPT Γ-point phonons, permittivity and Born charges with their ground state (22 atoms, 48 k-points, 4×4×4 k-mesh for the field's response in a reduced basis): 19 min on 16 vCPUs (AMD EPYC).", "r²SCAN single point with band energies, 2 runs (22 atoms, 36 k-points, bands at 56 k-points): 7 s each on 16 vCPUs (AMD EPYC).", "Together these used 5.2 vCPU-hours."]}}